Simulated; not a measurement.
{"step": "Pt(acac)2* + H* → Pt(acac)* + Hacac*", "abbreviations": {"Hacac": "acetylacetone (enol), C5H8O2", "acac": "acetylacetonate, C5H7O2"}, "face": "Pt(111)", "about": "Part of a network of reactions for the thermal atomic layer deposition of Pt on itself. The slab was cut from the crystal at rev-vdW-DF2's lattice (a = 3.954 Å), and is 6.8 Å thick, with its lowest 50% of atoms held. In rev-vdW-DF2's tests of this slab with Cl, CO and an adatom, a finer k-mesh than the energies' moved an energy of adsorption by up to 0.02 eV (1.5%), a wider cell (where the site was the same) by 0.03 eV (1.7%), and more held layers by 0.04 eV (2.7%), where the percentages are of those energies' mean size.", "method": "Plane-wave PAW DFT in our DFT code. rev-vdW-DF2 made the structures and vibrations, from starts that learned potentials proposed, and r²SCAN+rVV10, optB88-vdW and RPBE are single points on those structures. optB88-vdW is close kin to rev-vdW-DF2, so their agreement shows little, and RPBE has no dispersion, so it binds large fragments too weakly. A star marks what is adsorbed. Each fragment is alone in its cell on a clean face, where a film that grows is crowded and rough. Energies are electronic, with no zero-point energy unless they say so. The slab is Pt100, with its lowest 50 atoms held, in a cell of 1.69 nm² by 25 Å, with a dipole correction. Its k-mesh is 2×2 shifted for structures and 2×2 shifted for energies, which are extrapolated from a Gaussian smearing of 0.2 eV. Each energy had a search for lower electronic states. rev-vdW-DF2's also tested for a magnet, and the other methods have spin only where it found one. Wavenumbers are with the slab held still, so by the reduced mass the stretch of a bond to one of its atoms is too low, by up to about half where that atom is much the lighter. Reactants and products are each at their lowest found, and apart, from runs that aren't among those timed here. For a metal complex that any cycle doses, a whole silane, H2, O2, O3 and N2O, that is only among the forms in which it lands from the gas. Atoms count as bonded within 1.22 times the sum of their covalent radii plus 0.1 Å, and hollows of different stacking aren't told apart.", "search": "The learned potential PET-MAD began 64 scans, and refined the lowest. Another learned potential climbed from 32 copies of the lowest tops. DFT tried 3 of the lowest paths, and a lower one may exist. Moves between sites and conformers are taken to be faster than the step. One calculator jumped between all these structures, which is the likely cause of any warning on its trajectory's energy.", "known_errors": ["Against 15 barriers of small molecules on Ru, Rh, Ir and NiAl, derived from measurements (three are those of functionals that match molecular beams, one of them RPBE), the mean absolute error was 0.41 eV (46% of the mean size) in rev-vdW-DF2, 0.50 (55%) in r²SCAN+rVV10, 0.35 (39%) in optB88-vdW and 0.16 (18%) in RPBE. On average rev-vdW-DF2 put the 7 from the gas 0.56 eV (77%) too low, the 5 splittings on the surface 0.29 eV (31%) too low and the 3 recombinations 0.28 eV (22%) too high. In rev-vdW-DF2, 29 differences between them of over 0.2 eV (0.87 on average) were 58% off, and 86% had the right sign. So rev-vdW-DF2 missed our pass mark (0.2 eV and 25%, with differences under 50% off and 85% right in sign). RPBE met it. Trends between faces are barely tested. No measured case had a halogen, a precursor or a large ligand, or was on Mo or a silicide.", "In all 26 whole reactions that were checked against tabulated enthalpies (of metal halides, carbonyls and RuO₄), all four methods put the way from the gaseous precursor to the film too far uphill, by a mean 1.6 to 1.9 eV a molecule (47% to 57% of the mean size). Their spread doesn't show this error, and how it's shared among the steps is unknown.", "A random 162 steps were searched again on PET-MAD alone, about three times as hard and from another seed. In rev-vdW-DF2 its top was over 0.1 eV lower (about 14% of a typical barrier) in 24, and that much higher in 11. Only 10 of the lower ones were converged saddles that lead to the products, and those were at most 0.5 eV lower.", "As a test of the program alone, VASP made r²SCAN+rVV10 single points on the same structures for 1099 steps of smaller fragments without spin. Its barriers differed from our DFT code's by a mean 0.004 eV (0.6% of their mean size), and by at most 0.03."], "outcome": "The top is a saddle that was converged on DFT's forces, with a negative curvature along its mode. DFT relaxations from its two sides gave the structures before and after it. Those could stop at 0.05 eV/Å, so either may be a shelf and no true minimum. It's the highest point of a path of several stages, not all of which DFT followed.", "top_above_the_reactants_eV": {"r²SCAN+rVV10": 1.47, "optB88-vdW": 1.39, "RPBE": 1.58}, "reaction_energy_eV": {"rev-vdW-DF2": 0.18, "r²SCAN+rVV10": 0.35, "optB88-vdW": 0.24, "RPBE": -0.61, "range": "0.96 eV, 278% of their mean size (0.17 eV without RPBE)", "signs": "differ, but only by RPBE's"}, "rates": {"about": "By transition-state theory, at kT/h over the highest in free energy of the top and the two sides, with no tunnelling, diffusion or count of equivalent paths. Where two fragments meet, a constant is per site, and is to be multiplied by both coverages. The adsorbate's atoms vibrate harmonically on a rigid slab, with imaginary modes and those under 50 cm⁻¹ raised to that, which understates the entropy of what is loosely bound.", "°C": [200, 300, 400], "forward": {"rev-vdW-DF2_zero_point_change_to_the_top_eV": -0.06, "rev-vdW-DF2_prefactor_over_the_top_at_300_°C_per_s": "1.4e+12", "log10_rate_constant_per_s": {"rev-vdW-DF2": [-1.5, 0.9, 2.6], "r²SCAN+rVV10": [-2.9, -0.3, 1.6], "optB88-vdW": [-2.1, 0.4, 2.2], "RPBE": [-4.1, -1.2, 0.8], "range": [2.6, 2.1, 1.8], "range_without_RPBE": [1.4, 1.2, 1.0]}}, "backward": {"rev-vdW-DF2_zero_point_change_to_the_top_eV": -0.17, "rev-vdW-DF2_prefactor_over_the_top_at_300_°C_per_s": "7.3e+10", "log10_rate_constant_per_s": {"rev-vdW-DF2": [0.3, 2.1, 3.4], "r²SCAN+rVV10": [0.7, 2.5, 3.8], "optB88-vdW": [0.4, 2.3, 3.5], "RPBE": [-10.7, -6.9, -4.3], "range": [11.4, 9.4, 8.1], "range_without_RPBE": [0.4, 0.4, 0.4]}}}, "in_rev-vdW-DF2": {"apart": {"Pt(acac)2*": "Pt to 1 Pt; C to 1 Pt (×2)", "H*": "H to 3 Pt", "Pt(acac)*": "Pt to 3 Pt", "Hacac*": "C to 1 Pt (×2); O to 1 Pt"}, "along_the_path": {"before": {"eV_against_the_top_on_the_structures_mesh": -1.02, "parting_Pt1–O15_Å": 2.02, "forming_O7–H30_Å": 2.53, "bonded": "Pt to 1 Pt; C to 1 Pt (×3); H to 3 Pt"}, "top": {"eV_against_the_top_on_the_structures_mesh": 0.0, "parting_Pt1–O15_Å": 2.02, "forming_O7–H30_Å": 1.28, "bonded": "Pt to 2 Pt; C to 1 Pt (×4); H to 1 Pt"}, "after": {"eV_against_the_top_on_the_structures_mesh": -0.58, "parting_Pt1–O15_Å": 2.04, "forming_O7–H30_Å": 0.99, "bonded": "Pt to 2 Pt; C to 1 Pt (×4)"}}, "at_the_top": {"bonds_to_the_slab_Å": {"Pt1–Pt(s)": [3.08, 3.1], "C6–Pt(s)": [2.29], "C8–Pt(s)": [2.29], "C20–Pt(s)": [2.2], "C22–Pt(s)": [2.17], "H30–Pt(s)": [1.76]}, "own_bonds_Å": {"C2–C6": 1.5, "Pt1–O7": 2.06, "C6–O7": 1.38, "C6–C8": 1.43, "C8–C10": 1.46, "C10–C11": 1.5, "Pt1–O15": 2.02, "C10–O15": 1.27, "C16–C20": 1.52, "Pt1–O21": 1.97, "C20–C22": 1.52, "C22–C24": 1.46, "C24–C25": 1.5, "Pt1–O29": 2.01, "C24–O29": 1.28}, "bader_charge_e": 0.5, "bader_charges_e": {"Pt1": 0.98, "C2": 0.04, "C6": 0.5, "O7": -0.97, "C8": -0.06, "C10": 0.78, "C11": 0.01, "O15": -1.04, "C16": 0.02, "C20": 0.59, "O21": -0.97, "C22": -0.07, "C24": 0.77, "C25": 0.02, "O29": -1.02}, "work_function_eV": {"clean": 5.94, "with_it": 4.61}, "d_band_centre_of_the_bonded_atoms_when_clean_eV": -2.17, "largest_move_of_a_slab_atom_Å": 0.36, "wavenumbers_cm-1": "1027i 35 41 67 72 93 118 121 143 155 178 185 190 204 211 221 237 246 249 272 273 280 288 308 329 342 398 412 433 467 475 506 566 582 609 644 672 687 784 823 854 881 885 896 903 973 974 978 984 991 995 1002 1008 1011 1098 1133 1164 1196 1226 1284 1333 1339 1339 1344 1349 1378 1392 1396 1399 1404 1411 1414 1419 1427 1447 1474 2893 2914 2922 2930 2958 2977 2980 2991 3002 3017 3020 3030 3042 3060", "structure_Å": "Pt1 0.00 0.00 2.72; C2 3.15 2.96 3.07; H3 4.21 3.03 2.82; H4 3.02 2.96 4.16; H5 2.62 3.84 2.66; C6 2.54 1.69 2.53; O7 1.17 1.70 2.68; C8 3.30 0.48 2.48; H9 4.37 0.61 2.67; C10 2.82 -0.85 2.81; C11 3.82 -1.89 3.21; H12 4.82 -1.68 2.82; H13 3.50 -2.88 2.86; H14 3.86 -1.92 4.31; O15 1.60 -1.20 2.96; C16 -3.77 1.90 2.89; H17 -3.45 2.94 2.75; H18 -3.84 1.69 3.98; H19 -4.76 1.76 2.44; C20 -2.75 0.93 2.30; O21 -1.54 1.22 2.82; C22 -3.25 -0.50 2.24; H23 -4.30 -0.56 2.59; C24 -2.47 -1.58 2.81; C25 -3.17 -2.81 3.31; H26 -3.24 -2.74 4.41; H27 -2.57 -3.71 3.07; H28 -4.17 -2.91 2.87; O29 -1.21 -1.57 3.04; H30 0.71 2.10 1.56; Pt(s) 0.35 1.38 -0.01; Pt(s) -0.92 -1.09 -0.03; Pt(s) 3.16 1.30 0.35; Pt(s) -2.46 1.37 0.16; Pt(s) -3.70 -1.08 0.20"}}, "notes": ["Pt(acac)2* is taken as it lands from the gas, with no full bond from its Pt to the slab. A form with one may be much lower, and may be the one in which it lands on another face.", "Whatever has over nine atoms other than H is in a wider cell than the rest. Each energy is taken against its own cell's clean slab."], "run_times": ["a search for a fragment's poses with the learned potential PET-MAD (129 atoms): 2,065 s on 16 vCPUs (AMD EPYC).", "a search for a step's saddles with the learned potential PET-MAD (130 atoms): 7,032 s on 16 vCPUs (Intel Xeon).", "rev-vdW-DF2 search for a saddle and its ends in our DFT code, with the learned potential PET-MAD choosing the steps, 2 runs (130 atoms): 1,786 to 7,434 s each on 16 vCPUs (AMD EPYC).", "rev-vdW-DF2 relaxation of a slab in our DFT code (100 atoms): 124 s on 16 vCPUs (Intel Xeon).", "rev-vdW-DF2 single point on a slab in our DFT code, with a search for lower electronic states, 3 runs (100 to 130 atoms): 39 to 1,248 s each on 16 vCPUs (AMD EPYC).", "r²SCAN+rVV10 single point on a slab in our DFT code, with a search for lower electronic states, 2 runs (100 to 130 atoms): 258 to 372 s each on 16 vCPUs (AMD EPYC).", "optB88-vdW single point on a slab in our DFT code, with a search for lower electronic states, 2 runs (100 to 130 atoms): 69 to 83 s each on 16 vCPUs (AMD EPYC).", "RPBE single point on a slab in our DFT code, with a search for lower electronic states, 2 runs (100 to 130 atoms): 65 to 174 s each on 16 vCPUs (AMD EPYC, Intel Xeon).", "searches for saddles and their ends with a learned potential, and not DFT (130 atoms): 18 s on one shared H100.", "rev-vdW-DF2 relaxation of a held top in our DFT code, with the learned potential PET-MAD choosing the steps (130 atoms): 897 s on 16 vCPUs (Intel Xeon).", "rev-vdW-DF2 force constants of an adsorbate by finite differences in our DFT code, 5 runs (130 atoms): 1,375 to 5,859 s each on 16 vCPUs (AMD EPYC, Intel Xeon)."]}